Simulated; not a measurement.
{"formula": "C11H11N3O2S", "space_group": "P-1", "property": "relaxed structure and formation energy", "method": {"name": "r²SCAN+rVV10", "program": "dft", "known_error": "On molecular and organic crystals with hydrogen in our tests, none with a Hubbard U, it put 14 formation energies 0.1 eV per atom below their measured enthalpies, and made volumes 5% too small, on average. Its competing phases and elements may have used any of our builds. Put on one zero, their energies agreed within 0.13 meV per atom in nine of ten, but about one magnetic run in fifty ended in another state."}, "notes": ["The hull is built from a list of measured and predicted phases of these elements, in the same method. Most of those were relaxed by a learned potential and then loosely by DFT, which in a few left the potential's cell as it was.", "The formation energy leaves out zero-point energy, which matters with so much hydrogen, and in our tests those of compounds rich in N–H bonds lay 0.06 to 0.19 eV per atom below their measured enthalpies.", "The cohesive energy is relative to free atoms, and not to free molecules.", "An organic compound can lie far above the hull and still keep, since its bonds change only over high barriers.", "The groups are judged by their atoms' distances, and leave out bonds to metals.", "A label such as C1 counts that element's sites, in the structure's order.", "The formation energy is relative to graphite, H₂ molecules, O₂ molecules, N₂ molecules and orthorhombic S₈.", "Our list of phases has no other structure of this formula, so none was compared.", "In a crystal of molecules, the gap in r²SCAN+rVV10 was typically 35 to 45% narrower than by G₀W₀ in our tests."], "values": {"formation_energy_eV_per_atom": -0.141, "energy_above_hull_meV_per_atom": 236, "cohesive_energy_eV_per_atom": 4.91, "band_gap_eV": 3.37, "gap_is_direct": false, "least_direct_gap_eV": 3.47, "density_g_per_cm3": 1.54, "volume_Å3_per_atom": 9.61, "magnetic_order": "none", "covalent_groups_of_non_metals_per_formula_unit": {"C11H11N3O2S": 1}, "dimensions_of_bonding": 0, "is_polar": false, "nearest_neighbours_Å": {"H–N": 1.05, "C–H": 1.08, "C–N": 1.33, "C–C": 1.38, "O–S": 1.43}, "neighbours": {"C1, C5, C6, C7 and C8": "1 H at 1.08 to 1.09 Å and 2 C at 1.38 to 1.40 Å (C–C–C 116 to 121°)", "C2 and C3": "1 H at 1.08 to 1.09 Å, 1 N at 1.33 Å and 1 C at 1.38 to 1.39 Å (N–C–C 122 to 123°)", "C4": "3 N (1 at 1.33, 1 at 1.34 and 1 at 1.38 Å)", "C9": "3 H (2 at 1.09 and 1 at 1.10 Å) and 1 C at 1.50 Å", "C10": "2 C at 1.39 Å (121° apart) and 1 S at 1.76 Å", "C11": "3 C (2 at 1.40 and 1 at 1.50 Å)", "H1, H2, H3, H4, H5, H6, H7, H8, H9 and H11": "1 C at 1.08 to 1.10 Å", "H10": "1 N at 1.05 Å, facing 1 N at 1.79 Å (N–H···N 180°)", "O1 and O2": "1 S at 1.43 to 1.44 Å", "N1 and N2": "2 C at 1.33 to 1.34 Å (116 to 117° apart)", "N3": "1 H at 1.05 Å, 1 C at 1.38 Å and 1 S at 1.65 Å (C–N–S 126°)", "S": "2 O at 1.43 and 1.44 Å (120° apart), 1 N at 1.65 Å and 1 C at 1.76 Å"}, "lowest_mixture_of_other_formulas": [{"formula": "C", "share_of_atoms": 0.375}, {"formula": "(NH4)2S", "space_group": "Fm-3m", "share_of_atoms": 0.295, "formation_energy_eV_per_atom": -0.377, "structure_is_from": "OQMD"}, {"formula": "NH4CH2O2N", "space_group": "Ibam", "share_of_atoms": 0.196, "formation_energy_eV_per_atom": -0.731, "structure_is_from": "the Materials Project"}, {"formula": "(NH4)2SO4", "space_group": "Pna2_1", "share_of_atoms": 0.134, "formation_energy_eV_per_atom": -0.92, "structure_is_from": "the Materials Project"}], "energy_above_that_mixture_meV_per_atom": 236}, "structure": {"cell": {"a": 5.868, "b": 7.742, "c": 11.929, "alpha": 83.46, "beta": 89.91, "gamma": 90.66}, "sites": [["C", "2i", 0.0696, 0.2665, 0.3819], ["C", "2i", 0.0941, 0.419, 0.3102], ["C", "2i", 0.119, 0.7441, 0.5471], ["C", "2i", 0.221, 0.4701, 0.6177], ["C", "2i", 0.2679, 0.1595, 0.9101], ["C", "2i", 0.2961, 0.7185, 0.0491], ["C", "2i", 0.3286, 0.1952, 0.0178], ["C", "2i", 0.3511, 0.7579, 0.1562], ["C", "2i", 0.3864, 0.7026, 0.8452], ["C", "2i", 0.4287, 0.1835, 0.8241], ["C", "2i", 0.4539, 0.7423, 0.9605], ["H", "2i", 0.1875, 0.1603, 0.3812], ["H", "2i", 0.099, 0.1122, 0.8923], ["H", "2i", 0.1261, 0.6701, 0.0333], ["H", "2i", 0.1566, 0.8587, 0.4888], ["H", "2i", 0.2346, 0.4378, 0.2504], ["H", "2i", 0.2163, 0.7514, 0.8236], ["H", "2i", 0.2243, 0.7443, 0.2231], ["H", "2i", 0.2061, 0.1723, 0.0864], ["H", "2i", 0.3808, 0.5618, 0.8417], ["H", "2i", 0.5061, 0.3552, 0.5537], ["H", "2i", 0.5036, 0.7618, 0.7806], ["O", "2i", 0.1293, 0.0741, 0.687], ["O", "2i", 0.4597, 0.9489, 0.3596], ["N", "2i", 0.0502, 0.4488, 0.6916], ["N", "2i", 0.2644, 0.6133, 0.5457], ["N", "2i", 0.3716, 0.3365, 0.612], ["S", "2i", 0.3571, 0.1434, 0.6863]], "relaxed_in": "r²SCAN+rVV10", "before_relaxation": {"source": "a measured one from the Crystallography Open Database", "space_group": "P-1", "cell": {"a": 6.027, "b": 7.94, "c": 12.193, "alpha": 82.26, "beta": 89.81, "gamma": 88.35}, "sites": [["C", "2i", 0.051, 0.2584, 0.3816], ["C", "2i", 0.0766, 0.4059, 0.3129], ["C", "2i", 0.1269, 0.7461, 0.548], ["C", "2i", 0.2231, 0.4744, 0.6164], ["C", "2i", 0.2873, 0.1703, 0.9058], ["C", "2i", 0.2942, 0.7177, 0.0594], ["C", "2i", 0.3496, 0.2051, 0.0095], ["C", "2i", 0.3505, 0.7539, 0.1627], ["C", "2i", 0.375, 0.6987, 0.859], ["C", "2i", 0.4381, 0.1926, 0.8198], ["C", "2i", 0.4425, 0.738, 0.9715], ["H", "2i", 0.143, 0.163, 0.38], ["H", "2i", 0.151, 0.133, 0.8951], ["H", "2i", 0.152, 0.686, 0.048], ["H", "2i", 0.163, 0.844, 0.4975], ["H", "2i", 0.193, 0.418, 0.261], ["H", "2i", 0.237, 0.758, 0.842], ["H", "2i", 0.238, 0.746, 0.2227], ["H", "2i", 0.252, 0.187, 0.074], ["H", "2i", 0.388, 0.575, 0.857], ["H", "2i", 0.461, 0.353, 0.572], ["H", "2i", 0.469, 0.756, 0.795], ["O", "2i", 0.1462, 0.0874, 0.6912], ["O", "2i", 0.4586, 0.9423, 0.3568], ["N", "2i", 0.0597, 0.4575, 0.689], ["N", "2i", 0.2667, 0.613, 0.5456], ["N", "2i", 0.3676, 0.3372, 0.6104], ["S", "2i", 0.3639, 0.1518, 0.6869]]}}, "measured": ["Measured at an unlisted temperature: a = 6.027 Å, b = 7.940 Å, c = 12.193 Å, α = 82.26°, β = 89.81° and γ = 88.35° (Crystal Structure Report Archive 105, 2000; COD 1519280). The relaxed volume is 6.8% smaller. In the measured cell, the relaxed fractional coordinates put every atom but H within 0.19 Å of its measured place, and every H within 0.37 Å. A measured place of H is often rough, above all where it was found with X-rays, which hardly see H and put it too near the atom that it is bonded to."], "notes_on_the_results": {"notes": ["DFT reaches this structure both by itself and after a learned potential has taken the relaxation's first steps. No distortion of lower symmetry was looked for, except any that an order of spins or orbitals brings, so the crystal may be unstable against one.", "Its volume ends 7% smaller than in the measured structure from which it began. The calculation leaves out thermal and zero-point expansion.", "The strongest bonds, judged by their lengths, form separate C₁₁H₁₁O₂N₃S groups, and the shortest contact between those is H–N at 1.79 Å. Between atoms other than H it is N–N at 2.84 Å.", "No moments survive from a start with parallel spins.", "The band gap is indirect, from the zone-boundary point k = (0, 0.5, 0) to the zone-boundary point k = (0.5, −0.5, 0). The least direct gap lies at the zone-boundary point k = (−0.5, 0.5, 0.5). Here k is in the reciprocal axes of the conventional cell."]}, "run_times": {"relaxation_and_ground_state": ["The learned potential PET-MAD, first guess at the structure, which DFT may not use (56 atoms): 57 s on 4 vCPUs (AMD EPYC).", "r²SCAN+rVV10 single point, 2 runs (56 atoms, spin-polarised): 9 s (18 k-points) and 27 s (16 k-points) on 16 vCPUs.", "r²SCAN+rVV10 relaxation, 5 runs (56 atoms): from 5 s (18 k-points, 2 steps) to 71 s (16 k-points, 16 steps) on 16 vCPUs, summing to 2.8 min.", "r²SCAN+rVV10 single point with band energies, 2 runs (56 atoms, 18 k-points): 12 s (bands at 74 k-points) and 20 s (bands at 104 k-points) on 16 vCPUs (AMD EPYC).", "Together these used 67 vCPU-minutes."]}}